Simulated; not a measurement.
{"formula": "Ta4VRu5", "space_group": "P4/mmm", "property": "electric field gradients and quadrupole couplings", "method": {"name": "r²SCAN", "program": "dft", "known_error": "In our tests on 74 crystals, 83 quadrupole couplings of various elements lay typically 10% from the measured ones, and within 25% four times in five, though small ones can be far off."}, "notes": ["The gradients are for atoms at rest. Vzz is the tensor's principal value of largest size. A coupling is the size of eQVzz/h, for the isotope's tabulated quadrupole moment Q (Stone, IAEA, INDC(NDS)-0833, 2021). A site's number counts its element's sites in the structure's order.", "Spin–orbit coupling is left out, which can move the gradients at and beside Ta. In our tests it moved some heavy elements' by next to nothing, and Bi's in Bi₂Se₃ by over half."], "caution": "Some of these results are doubtful; see the notes after them.", "values": {"sites": {"Ta1": {"Vzz_1e21_V_per_m2": 0.61, "asymmetry": 0.0, "isotope": "181Ta", "quadrupole_coupling_size_MHz": 46.6, "highest_NQR_line_MHz": 9.98}, "Ta2": {"Vzz_1e21_V_per_m2": 3.65, "asymmetry": 0.0, "isotope": "181Ta", "quadrupole_coupling_size_MHz": 280, "highest_NQR_line_MHz": 60.0}, "V": {"Vzz_1e21_V_per_m2": 0.94, "asymmetry": 0.0, "Vzz_axis": "along c", "isotope": "51V", "quadrupole_coupling_size_MHz": 1.19, "highest_NQR_line_MHz": 0.254}, "Ru1": {"Vzz_1e21_V_per_m2": 3.1, "asymmetry": 0.0, "isotope": "101Ru", "quadrupole_coupling_size_MHz": 34.5, "highest_NQR_line_MHz": 10.4}, "Ru2": {"Vzz_1e21_V_per_m2": -4.33, "asymmetry": 0.0, "isotope": "101Ru", "quadrupole_coupling_size_MHz": 48.1, "highest_NQR_line_MHz": 14.4}, "Ru3": {"Vzz_1e21_V_per_m2": 3.74, "asymmetry": 0.0, "isotope": "101Ru", "quadrupole_coupling_size_MHz": 41.6, "highest_NQR_line_MHz": 12.5}}}, "structure": {"cell": {"a": 3.011, "c": 16.839}, "sites": [["Ta", "2g", 0, 0, 0.1934], ["Ta", "2g", 0, 0, 0.3981], ["V", "1a", 0, 0, 0], ["Ru", "1d", 0.5, 0.5, 0.5], ["Ru", "2h", 0.5, 0.5, 0.0855], ["Ru", "2h", 0.5, 0.5, 0.3007]], "relaxed_in": "r²SCAN", "starting_structure": "a calculated one from the Alexandria database"}, "ground_state": {"method": "r²SCAN", "program": "dft", "energy_above_hull_meV_per_atom": 79, "magnetic_order": "none"}, "notes_on_the_results": {"notes": ["By Löwdin's projections, V's d orbitals hold 3.79 electrons, and dxy + dx²−y² − (dxz + dyz)/2 − dz² is +0.08, with z along the axis of Vzz. These counts move charge from anions to cations, so they compare only between sites with like neighbours, and to about 0.03 electron. A positive imbalance makes Vzz more positive, but uneven p orbitals, which aren't counted, often outweigh it.", "At Ta1, Ta2, Ru1, Ru2 and Ru3, a coarser mesh of k-points may change the gradient by up to a quarter, or by 0.04 × 10²¹ V/m² where it is small."]}, "run_times": {"this_property": ["r²SCAN single point with electric field gradients, 2 runs (10 atoms): 11 s (1,350 k-points) and 26 s (2,646 k-points) on 16 vCPUs (AMD EPYC).", "r²SCAN single point (10 atoms, 576 k-points): 26 s on 4 vCPUs (Intel Xeon).", "Together these used 12 vCPU-minutes."]}}